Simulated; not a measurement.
{"formula": "GeI2", "space_group": "P-3m1", "property": "one free layer's structure and bands, and the energy to peel it off the crystal", "method": {"name": "r²SCAN+rVV10, with HSE06 for the gap that is marked so", "program": "dft", "known_error": "In our tests its exfoliation energies lay within the wide scatter of measurements for three crystals and 35% under the one measurement for a fourth, the gaps of 11 monolayers were on average a fifth narrower than tunnelling spectra give on a substrate (which itself narrows them), and the ionisation energies of three dichalcogenides were within 0.15 eV of the usual values on a substrate, so that with the narrow gaps their affinities came out 0.4 to 0.6 eV too large, while wide-gap BN's ionisation energy was 1.5 eV too small. Those tests were all without HSE06."}, "notes": ["The layer's other figures leave out spin–orbit coupling.", "The shortest contact between the crystal's layers is I–I.", "The layer was relaxed with about 14 Å of vacuum between its images, keeping its symmetry, and wasn't tested for distortions or unstable vibrations. Its cell is converged to about 0.3% by its stress, with any steps made between relaxations in fixed cells.", "The space group and the ground state are the bulk crystal's, as are the sizes of the errors in the later notes, though their warnings about the method hold for the layer too.", "The remaining notes are on the crystal's structure and ground state.", "The gap of a halide in r²SCAN+rVV10 is typically 25 to 35% too narrow, by our tests.", "With spin–orbit coupling a gap in r²SCAN+rVV10 is usually too narrow, so it needn't be nearer the real one than the gap without."], "caution": "Some of these results are doubtful; see the notes after them.", "values": {"exfoliation_energy_meV_per_Å2": 13.5, "exfoliation_energy_meV_per_atom": 70, "layer_band_gap_eV": 2.42, "layer_gap_is_direct": false, "layer_least_direct_gap_eV": 2.76, "layer_valence_top_at": "a point 0.3 of the way from Γ to K", "layer_conduction_bottom_at": "Γ", "layer_band_gap_hse06_eV": 2.8, "layer_band_gap_with_spin_orbit_eV": 2.29, "layer_ionisation_energy_eV": 6.01, "layer_electron_affinity_eV": 3.6, "layer_magnetic_order": "none", "layer_thickness_between_outermost_nuclei_Å": 3.5, "layer_strain_when_freed_percent": 0.0, "layer_spacing_in_the_crystal_Å": 6.9, "shortest_contact_between_layers_Å": 4.18}, "structure": {"free_layer": {"layer_group_in_its_standard_setting": "p-3m1", "cell": {"a": 4.223, "b": 4.223, "gamma": 120.0}, "columns": ["element", "x", "y", "height_Å"], "atoms": [["Ge", 0.0, 0.0, 0.0], ["I", 0.3333, 0.6667, -1.751], ["I", 0.6667, 0.3333, 1.751]], "relaxed_in": "r²SCAN+rVV10"}, "bulk_crystal": {"cell": {"a": 4.223, "c": 6.895}, "sites": [["Ge", "1a", 0, 0, 0], ["I", "2d", "1/3", "2/3", 0.2534]], "relaxed_in": "r²SCAN+rVV10", "starting_structure": "a calculated one from the Materials Cloud three-dimensional crystals database, as copied in the data set Massive Atomic Diversity"}}, "ground_state": {"method": "r²SCAN+rVV10", "program": "dft", "energy_above_hull_meV_per_atom": 0, "magnetic_order": "none"}, "notes_on_the_results": {"notes": ["Where the edges lie is less sure than the gap, since other valleys may come close.", "In HSE06, by the DFT code, at the same positions and without spin–orbit coupling, the layer's gap is 2.80 eV, indirect by 0.40 eV. The crystal's gap in HSE06 is 2.58 eV.", "In the DFT code's r²SCAN+rVV10, the layer's gap is 2.29 eV with spin–orbit coupling and 2.42 eV without."]}, "run_times": {"this_property": ["r²SCAN+rVV10 single point, 7 runs (3 atoms): from 3 s (36 k-points, cell with vacuum) to 9 s (144 k-points) on 4 vCPUs (AMD EPYC), summing to 41 s.", "r²SCAN+rVV10 relaxation in a fixed cell (3 atoms, 36 k-points, cell with vacuum, 3 steps): 6 s on 4 vCPUs (AMD EPYC).", "r²SCAN+rVV10 single point with band energies, 6 runs (3 atoms, 36 k-points, cell with vacuum): from 5 s (bands at 51 k-points) to 9 s (bands at 37 k-points) on 4 vCPUs (AMD EPYC), summing to 40 s.", "HSE06 single point with band energies, 2 runs (3 atoms): 12 s (36 k-points, bands at 4 k-points, cell with vacuum) and 14 s (144 k-points, bands at 3 k-points) on 16 vCPUs (AMD EPYC).", "r²SCAN+rVV10+SOC single point with band energies (3 atoms, 36 k-points, bands at 12 k-points, cell with vacuum): 13 s on 4 vCPUs (AMD EPYC).", "r²SCAN+rVV10+SOC single point with band energies (3 atoms, 36 k-points, with a search for the band edges over many further k-points, cell with vacuum): 7 s on 16 vCPUs (AMD EPYC).", "Together these used 15 vCPU-minutes."]}}